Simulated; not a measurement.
{"formula": "Ti2NiRuSb2", "space_group": "I-42d", "property": "spin–orbit splittings at the band edges", "method": {"name": "r²SCAN with spin–orbit coupling", "program": "dft", "known_error": "In our tests on 11 semiconductors with no atom heavier than tellurium, r²SCAN's split-off energies were typically 5% under the measured ones (in Carrier and Wei, arXiv:cond-mat/0403409), while its gaps are usually too narrow, and its spin splittings have had only one test against measurement (Sakano et al., arXiv:1205.3005)."}, "notes": ["The bands, and so the gap, were made self-consistent with spin–orbit coupling, with no atom moved.", "Coordinates of k are in the reciprocal axes of the conventional cell."], "caution": "The crystal's structure or ground state is in some doubt; see the notes after the results.", "structure": {"cell": {"a": 6.019, "c": 12.003}, "sites": [["Ti", "8d", 0.2546, 0.25, 0.125], ["Ni", "4a", 0, 0, 0], ["Ru", "4b", 0, 0, 0.5], ["Sb", "8d", 0.7622, 0.25, 0.125]], "relaxed_in": "r²SCAN", "starting_structure": "a calculated one from the Open Quantum Materials Database"}, "values": {"r²SCAN_gap_without_the_coupling_eV": 0.48, "r²SCAN_gap_with_the_coupling_eV": 0.47, "valence_top_at": "Γ", "conduction_bottom_at": "near k = (0, 0, 0.75)", "valence_split_off_energy_eV": 0.099, "valence_spin_splitting_meV": 0, "valence_spin_splitting_coefficient_α_eV_Å": 0.07, "conduction_spin_splitting_meV": 0}, "ground_state": {"method": "r²SCAN", "program": "dft", "energy_above_hull_meV_per_atom": 0, "magnetic_order": "none"}, "notes_on_the_results": {"notes": ["Without the coupling, the valence edge at Γ has three levels within 157 meV. With it, the second pair of levels there lies 133 meV lower than the first, and the third 211 meV lower. That fits one threefold level which the crystal field has split, with a split-off energy of 99 meV, though the levels' orbitals weren't examined.", "Without the coupling, the conduction edge isn't a threefold level that lies clear of the other bands, so it gets no split-off energy.", "Spins at the valence edge: the band's two branches lie within 1 meV of each other. Near Γ they part by 2αk, with a linear coefficient α of 0.07 eV Å across [0 0 1] and next to nothing along it. The spins turn the opposite way to k as k goes round the point, in Dresselhaus's pattern. Their component along any one axis makes up at most 50% of their squared length, with each direction of k weighted by its splitting squared. Rashba's pattern makes up 0% of the spins' squared length, with the same weights.", "Spins at the conduction edge: the band's two branches lie within 1 meV of each other. The edge lies 0.131 Å⁻¹ from the zone-boundary point k = (0, 0, 1), where time reversal makes them meet, and 41 meV lower than the band there. That is more than the splitting, so the edge has been moved by something else, and no linear coefficient describes it.", "The remaining notes are on the crystal's structure and ground state.", "Without spin–orbit coupling, a narrow gap in r²SCAN of a compound of Sb, Te, Hg or Tl can be too wide as well as too narrow."]}, "run_times": {"this_property": ["r²SCAN+SOC single point with band energies (12 atoms, 75 k-points, with a search for the band edges over many further k-points): 59 s on 16 vCPUs (AMD EPYC)."]}}